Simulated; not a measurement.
{"property": "capture of carriers at a defect's level", "host": "rutile SnO₂", "formula": "SnO2", "space_group": "P4_2/mnm", "defect": "Os on a site of Sn", "symbol": "Os_Sn", "level": "(+1/0)", "series": ["Capture at the levels of Os_Sn in rutile SnO₂", "Capture at the (+1/0) level of Os_Sn in rutile SnO₂, alone and with a neighbouring defect", "Capture at the (+1/0) level of defects on a site of Sn in rutile SnO₂", "Capture at the (+1/0) level of Os on a cation's site, in several hosts"], "method": "Every value is calculated by DFT, and not measured, in our plane-wave PAW DFT code. Each is under its method's name: the screened hybrid HSE06; DD-r²SCAN, which is r²SCAN with a share of 1/ε∞ = 0.243 of unscreened exact exchange; the middle-range hybrid HISS; or plain r²SCAN, whose gap is too narrow. The cell has 120 sites, on r²SCAN's lattice, with one mean-value k-point and smooth cutoffs centred on 510 eV (HSE06 and HISS) and 540 eV (DD-r²SCAN and r²SCAN). Each charge's start came from a search of many sites, shapes and spins in r²SCAN and HSE06. HSE06 relaxed those starts. To find two states that a downhill path joins, one charge's structure is then given the other charge and relaxed. Each method relaxed both states at those spins, and followed each along the line through the minima, with closed shells kept unpolarised. Lower electronic states were searched for at both minima's structures, and not at the other points. The points take a looser SCF tolerance than the default, which moved a test's energy by under 0.2 meV. Where the carrier leaves its orbital on the defect, the difference of the two curves is extended as a straight line. Levels have Kumagai and Oba's correction (Phys. Rev. B 89, 195205), and count from that method's own band edges. The ions beyond the cell are added, as a second vibration that a point charge displaces, to the relaxation energies, Huang–Rhys factors, light, barriers and cross-sections. Cross-sections follow Alkauskas, Yan and Van de Walle (Phys. Rev. B 90, 075202), on each method's anharmonic curves. All take HSE06's electron–phonon coupling with the bands within 26 meV of the edge, uncorrected for the cell's charge, and a point charge's Sommerfeld factor at HSE06's harmonic mean mass. That analysis is by our own code. There is no spin–orbit coupling, dispersion term, vibrational entropy or narrowing of the gap by vibrations.", "lab_check": {"result": "This kind missed most of the marks that were set before it was compared with measurements. Only its levels passed. The figures are HSE06's, mostly for Si, Ge and GaN, and no gate oxide or silicon nitride was checked.", "levels": "Passed in HSE06 and DD-r²SCAN, and missed in the other two. 55 of 57 were found, and missed by 0.13 eV on average (10% of the gap), and by up to 0.67. DD-r²SCAN's missed by 0.13, HISS's by 0.18 and r²SCAN's by 0.28. Differences within a host missed by 0.14 eV, which is 90% of their mean size, though those over 0.2 eV had the right sign in 93% of pairs. The only three in oxides (Ga₂O₃ and ZnO) were all about 0.4 eV too shallow (34 to 71% of their depth). HSE06's gaps of GaN and AlN are 8% too narrow, and the other hybrids' 5 to 16% too wide. Oxides' gaps may be further off.", "relaxation_energies": "Missed. 20 were too large by 0.17 eV on average (53% of the measured mean), as an offset and not a factor, and the other hybrids' were larger still. In GaN about 0.07 eV of that comes from how the measured ones are defined. Changes within a host were good to 28%, and those over 0.1 eV had the right sign in 96% of pairs. Ten phonon energies were 37% too low, largely as they leave out the ions beyond the cell.", "light": "Missed. All 16 energies were too low, by 0.45 eV on average (17%; DD-r²SCAN's missed by 12% and HISS's by 11%) and by up to 1.3 in ZnO, though changes over 0.2 eV within a host all had the right sign. Ten widths in GaN were within 11% on average, but their order was unreliable.", "cross_sections": "Missed badly. 30 of 44 got a value. The 16 that release under three times their relaxation energy were off by a median factor of 10, and by up to 10⁵. The other 14 were off by a median factor of about 6,000, and by up to 10¹⁰ or more, nearly all too low, as were all 7 at attractive centres.", "barriers": "Missed. The cross-sections' own had a value for only 11, which missed by 0.02 eV on average, or as much as their size. Of the 16 classical barriers on the curves, 8 were under 0.1 eV, and the rest were 0.12 to 2.3 eV. So a high barrier or a small cross-section here doesn't show that the real capture is slow."}, "known_error": "A random sample, of 69 levels of 25 defects, was repeated in HSE06 in a cell about twice as large, at one k-point. In gaps over 2 eV the levels moved by 0.3% of the gap on average, the relaxation energies by 1.5% of their mean and the barriers by 5% of theirs. In narrower gaps those were 1.3%, 7% and 27%, the last mostly in a few cases. Cross-sections typically moved under twofold, but at worst by over 10⁵ (in Ge). By the later, fuller set of those repeats, about one in nine distances between the minima, and one in seven Huang–Rhys factors, moved by 10% or more. Searching 26 crossings in all coordinates changed their barriers by about 20% of their mean, and lowered 5 by over 0.1 eV. In a small cell, VASP's HSE06 repeated 172 sums of the two relaxation energies to 0.3% of their mean in the wider gaps, and to 0.5% in the narrower. In one more it ended in another electronic state, and was 55% higher. A barrier that rests on an extended curve is rough. Searching 47 defects again, with three times the random moves, found a state that was over 0.1 eV lower at 5 of their 154 stable charges (3%), all in oxides.", "definitions": "Q is the mass-weighted distance along the straight line from the higher charge's minimum (x = 0) to the lower's (x = 1). A charge's relaxation energy is its energy at the other's structure above its own minimum. Its phonon energy is from the cell's curvature along Q about that minimum, and its Huang–Rhys factor counts the phonons in its relaxation. A barrier on the curves is the least classical energy at which the two states meet, with the carrier at its band's edge. Tunnelling or a crossing off the line can make a real activation energy far lower, and a repulsive centre's field adds to it. Marcus's is (released − λ)²/4λ, for the mean relaxation energy λ, where the two are within twofold. A capture is inverted if it releases more than the final charge's relaxation energy. Light's energies are vertical ones, between the level and that band's edge. They're given where they lie in the gap and both charges keep the carrier on the defect, and don't show that it glows. A width is at half height, for a Gaussian. It takes one vibration along the line for all those in the cell, and so is narrower than they would give wherever soft and stiff ones both take part. A cross-section is for direct capture by many phonons alone, into one final structure, and is the coefficient over √(3kT/m), with the density-of-states mass. It leaves out capture through excited or hydrogen-like states, other vibrations, Auger capture and light, so a real one can be far larger. The carrier is taken to be in its band, though many oxides trap holes by themselves. A host's atom between the sites, with an empty site beside it, has sometimes just swung aside by about 1 Å, with its bonds whole. A small v is a vacancy.", "band_gap_eV": {"HSE06": 2.86, "DD-r²SCAN": 3.99, "HISS": 4.05, "r²SCAN": 1.78}, "level_above_valence_band_eV": {"HSE06": 2.15, "DD-r²SCAN": 2.69, "HISS": 2.63, "r²SCAN": 1.45}, "distance_between_the_minima_u½Å": {"HSE06": 1.46, "DD-r²SCAN": 1.46, "HISS": 1.46, "r²SCAN": 1.41}, "longest_move_of_an_atom_Å": {"HSE06": 0.06, "DD-r²SCAN": 0.07, "HISS": 0.07, "r²SCAN": 0.06}, "part_of_each_relaxation_energy_from_ions_beyond_the_cell_eV": 0.28, "states": [{"charge": 1, "net_spin_μB": 3, "structure_in_HSE06": "One Os lies on a 6-fold site of Sn, with 6 O at 1.96 to 1.98 Å.", "relaxation_energy_eV": {"HSE06": 0.69, "DD-r²SCAN": 0.73, "HISS": 0.77, "r²SCAN": 0.63}, "phonon_energy_meV": {"HSE06": 40, "DD-r²SCAN": 42, "HISS": 44, "r²SCAN": 38}, "Huang_Rhys_factor": {"HSE06": 14.0, "DD-r²SCAN": 14.0, "HISS": 15.0, "r²SCAN": 13.0}}, {"charge": 0, "net_spin_μB": 2, "structure_in_HSE06": "One Os lies on a 6-fold site of Sn, with 6 O at 1.99 to 2.02 Å.", "relaxation_energy_eV": {"HSE06": 0.69, "DD-r²SCAN": 0.73, "HISS": 0.77, "r²SCAN": 0.62}, "phonon_energy_meV": {"HSE06": 40, "DD-r²SCAN": 42, "HISS": 44, "r²SCAN": 38}, "Huang_Rhys_factor": {"HSE06": 14.0, "DD-r²SCAN": 14.0, "HISS": 15.0, "r²SCAN": 13.0}}], "electron_capture": {"reaction": "Os_Sn(+1) + e⁻ → Os_Sn(0)", "centre": "attractive", "energy_released_eV": {"HSE06": 0.71, "DD-r²SCAN": 1.29, "HISS": 1.42, "r²SCAN": 0.33}, "barrier_on_the_curves_eV": {"HSE06": 0.0, "r²SCAN": 0.04}, "Marcus's_barrier_eV": {"HSE06": 0.0, "DD-r²SCAN": 0.11, "HISS": 0.13, "r²SCAN": 0.04}, "emitted_light_eV": {"DD-r²SCAN": 0.56, "HISS": 0.64}, "its_width_at_0_K_eV": {"HISS": 0.49}, "absorbed_light_that_frees_the_carrier_eV": {"HSE06": 1.4, "DD-r²SCAN": 2.03, "HISS": 2.19, "r²SCAN": 0.96}, "direct_multiphonon_cross_section_at_300_K_cm²": {"HSE06": 1.1e-14, "DD-r²SCAN": 1e-15, "HISS": 6e-16, "r²SCAN": 2.6e-15}, "its_range_among_the_hybrids_in_decades": 1.3, "in_HSE06": {"coupling_eV_per_u½Å": 0.026, "coupling_taken_at": "Os_Sn(0)", "Sommerfeld_factor_at_300_K": 7.0, "coefficient_at_300_K_cm³_per_s": 2.7e-07, "cross_section_cm²": {"150 K": 2.3e-14, "450 K": 6.6e-15}, "its_activation_energy_near_300_K_eV": -0.03}}, "hole_capture": {"reaction": "Os_Sn(0) + h⁺ → Os_Sn(+1)", "centre": "neutral", "energy_released_eV": {"HSE06": 2.15, "DD-r²SCAN": 2.69, "HISS": 2.63, "r²SCAN": 1.45}, "Marcus's_barrier_eV": {"HSE06": 0.78, "DD-r²SCAN": 1.31, "HISS": 1.12, "r²SCAN": 0.27}, "emitted_light_eV": {"HSE06": 1.46, "DD-r²SCAN": 1.96, "HISS": 1.86, "r²SCAN": 0.82}, "its_width_at_0_K_eV": {"HSE06": 0.46, "DD-r²SCAN": 0.48, "HISS": 0.49, "r²SCAN": 0.44}, "absorbed_light_that_frees_the_carrier_eV": {"HSE06": 2.84, "DD-r²SCAN": 3.43, "HISS": 3.41}, "doubts_on_the_cross_section": "In HSE06 the capture releases over three times its relaxation energy, where one vibration gives far too little, and other routes usually take over. The coupling along the line is very weak, as it is where symmetry forbids it, so other vibrations, or a band just past the edge, may carry the capture.", "direct_multiphonon_cross_section_at_300_K_cm²": {"HSE06": 5.7e-24, "DD-r²SCAN": "under 1e-24", "HISS": "under 1e-24", "r²SCAN": 4.9e-20}, "in_HSE06": {"coupling_eV_per_u½Å": 0.0014, "coupling_taken_at": "Os_Sn(+1)", "Sommerfeld_factor_at_300_K": 1.0, "coefficient_at_300_K_cm³_per_s": 5.7e-17, "cross_section_cm²": {"150 K": 1.4e-24, "450 K": 3.7e-23}, "its_activation_energy_near_300_K_eV": 0.1}}, "agreement_between_methods": {"the_level_lies": {"in the gap's upper half": "HSE06, DD-r²SCAN, HISS and r²SCAN"}, "the_lower_barrier_on_the_curves_is": {"the electron's": "HSE06, DD-r²SCAN, HISS and r²SCAN"}, "the_electron's_capture_is": {"inverted": "HSE06, DD-r²SCAN and HISS", "not inverted": "r²SCAN"}, "the_hole's_capture_is": {"inverted": "HSE06, DD-r²SCAN, HISS and r²SCAN"}, "range_of_λ_among_the_hybrids_as_percent_of_its_mean": 12}, "atoms_in_HSE06": {"orbital_that_takes_the_carrier": "By Löwdin's projections at x = 0.5 and one k-point, which can make like atoms differ, it has 77% on Os1 (mostly d), and 1% on the half of the atoms that is furthest from the defect.", "bonds_and_near_distances_that_change_most_Å_from_+1_to_0": ["Sn2–O1 2.131 → 2.073", "Sn3–O4 2.131 → 2.073", "Sn4–O3 2.131 → 2.073", "Sn1–O2 2.131 → 2.073", "O1–Os1 1.963 → 2.019", "O2–Os1 1.963 → 2.019"], "columns": "atom | place at x = 0, in Å from the defect's middle | move to x = 1, in Å | moments at x = 0 and 1, in μB | Bader charges likewise", "nearest_atoms": ["Os1 | 0.00 0.00 0.00 | 0.00 0.00 0.00 | 2.12 1.50 | 2.51 2.15", "O1 | -0.89 0.89 -1.51 | -0.01 0.01 -0.06 | 0.12 0.06 | -1.20 -1.23", "O2 | -0.89 0.89 1.51 | -0.01 0.01 0.06 | 0.12 0.06 | -1.20 -1.23", "O3 | 0.89 -0.89 -1.51 | 0.01 -0.01 -0.06 | 0.12 0.06 | -1.20 -1.23", "O4 | 0.89 -0.89 1.51 | 0.01 -0.01 0.06 | 0.12 0.06 | -1.20 -1.23", "O5 | 1.40 1.40 0.00 | 0.01 0.01 0.00 | 0.10 0.09 | -1.21 -1.23", "O6 | -1.40 -1.40 0.00 | -0.01 -0.01 0.00 | 0.10 0.09 | -1.21 -1.23", "Sn1 | -2.39 2.39 1.59 | 0.03 -0.03 0.00 | 0.01 0.00 | 2.63 2.63", "Sn2 | -2.39 2.39 -1.59 | 0.03 -0.03 0.00 | 0.01 0.00 | 2.63 2.63", "Sn3 | 2.39 -2.39 1.59 | -0.03 0.03 0.00 | 0.01 0.00 | 2.63 2.63", "Sn4 | 2.39 -2.39 -1.59 | -0.03 0.03 0.00 | 0.01 0.00 | 2.63 2.63"]}, "curves_in_HSE06": {"columns": "x | Q in u½Å | the cell's energy in eV above its own minimum, of Os_Sn(+1) | of Os_Sn(0). Brackets mark a point that the curve leaves out, as one charge's electrons are changing their state there or before it, and a dash one that wasn't obtained.", "points": ["-2.49 | -3.63 | 2.604 | –", "-1.83 | -2.67 | 1.403 | –", "-1.20 | -1.76 | 0.602 | (1.859)", "-0.58 | -0.85 | 0.141 | 1.009", "0.00 | 0.00 | 0.000 | 0.404", "0.25 | 0.36 | 0.026 | 0.228", "0.50 | 0.73 | 0.102 | 0.102", "0.75 | 1.09 | 0.229 | 0.025", "1.00 | 1.46 | 0.407 | 0.000", "1.59 | 2.31 | 1.023 | 0.142", "2.21 | 3.21 | 1.973 | 0.602", "2.83 | 4.13 | 3.249 | 1.402", "3.49 | 5.08 | 4.916 | 2.603"]}, "host_crystal": {"primitive_cell_Å": ["0.0000 0.0000 3.2007", "4.7596 0.0000 0.0000", "0.0000 4.7596 0.0000"], "supercell_matrix": [[-2, 2, -1], [2, -1, -2], [-2, -2, 1]], "nearest_image_Å": 12.4, "means_over_directions_in_r²SCAN": {"optical_permittivity": 4.12, "static_permittivity": 11.2, "mean_longitudinal_optical_phonon_meV": 79}, "masses_of_one_band_and_valley_in_HSE06": {"electron": {"density_of_states": 0.23, "harmonic_mean": 0.23}, "hole": {"density_of_states": 1.4, "harmonic_mean": 1.4}}}, "run_times": ["HSE06 relaxation and search for lower electronic states in our DFT code, 3 runs (120 atoms): 27 to 39 s each on one H100.", "HSE06 in our DFT code: both charges' relaxations, the points of both curves, and the searches for lower electronic states (120 atoms): 173 s on one H100.", "HSE06 relaxation of the perfect supercell, and band edges in the primitive cell, in our DFT code (120 atoms): 16 s on one H200.", "HSE06 electron–phonon couplings with the band edges in our DFT code (120 atoms): 124 s on one H100.", "DD-r²SCAN in our DFT code: both charges' relaxations, the points of both curves, and the searches for lower electronic states (120 atoms): 203 s on one H100.", "DD-r²SCAN relaxation of the perfect supercell, and band edges in the primitive cell, in our DFT code (120 atoms): 12 s on one H200.", "HISS in our DFT code: both charges' relaxations, the points of both curves, and the searches for lower electronic states (120 atoms): 283 s on one H100.", "HISS relaxation of the perfect supercell, and band edges in the primitive cell, in our DFT code (120 atoms): 22 s on one H200.", "r²SCAN in our DFT code: both charges' relaxations, the points of both curves, and the searches for lower electronic states (120 atoms): 825 s on 32 vCPUs (AMD EPYC 9755).", "r²SCAN relaxation of the perfect supercell, and band edges in the primitive cell, in our DFT code (120 atoms): 14 s on 32 vCPUs (Intel Xeon)."]}